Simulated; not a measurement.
{"material": "amorphous SiO₂/largely crystalline HfO₂ with an oxide layer of 75% V and 25% Be", "family": "dipole layers between amorphous silica and largely crystalline hafnia", "design": {"dopant": "Be", "codopant": "V", "share": 75}, "added_cations_1e14_per_cm2": {"Be": 1.81, "V": 5.44}, "method": "Learned potentials made this structure. NEP89 quenched the two films, and PET-MAD relaxed them, and then, with every mass set to 25 u, melted the middle of the stack at 5000 K, held it at 3200 K for 4.5 ps, cooled it to 1400 K in 9 ps and then to 100 K, and relaxed it. r²SCAN at 500 eV (PAW, Γ point, dipole correction) then relaxed it for up to 12 steps, towards 0.12 eV/Å. Atoms tagged 0 stayed where the potentials put them, and those tagged 2 moved as one body. The undoped stacks' and crystalline oxides' values were calculated beforehand in the DFT code, with the same PAW files. A threshold shift is the vacuum step of a blank, which is the same stack with a layer of HfO₂, less this stack's.", "check_against_measurements": "This method missed its check: for six elements, differences between mean shifts were 0.32 V off, where 0.25 was allowed and predicting no change gives 0.44. That supports a large change's direction, and not its size. The other quantities are unchecked. No measured shift was compared for Be. No measured shift was compared for V.", "limits": "There is no silicon channel, gate metal or fixed charge, and the layer was put at the interface by hand. The potentials have no explicit long-range electrostatics. PET-MAD's energies favour large dipoles more than r²SCAN's do, so it probably exaggerates differences between layers. The slab's free faces can set its gap. The melt's height is fixed by an assumed volume for each oxide, which the added thickness mostly repeats.", "note": "This is one small glass. Its step scatters from glass to glass by 0.6 to 1.2 V, depending on the layer, so only the mean of many is a prediction. A state's shares are as the DFT code divides it among the atoms, and another division would give other shares.", "zero_of_the_shifts": "The blank only adds HfO₂ to HfO₂, which should shift nothing, yet its vacuum step lies 0.26 ± 0.05 V from that of the stack with no layer, for an unknown cause. So the zero of these shifts is unsure by about that much, and those from the blank were mostly more negative than the measured ones.", "threshold_shift_of_all_cells_V": {"mean": 0.0, "standard_error": 0.072, "cells": 127, "mean_from_the_stack_with_no_layer": 0.265}, "r2SCAN": {"vacuum_step_hafnia_less_silica_eV": -1.719, "slab_gap_eV": 1.596, "highest_filled_state_shares": {"Si": 0.04, "O": 0.93, "Hf": 0.01, "V": 0.01, "Be": 0.02}, "lowest_empty_state_shares": {"Si": 0.0, "O": 0.26, "Hf": 0.02, "V": 0.72, "Be": 0.0}, "threshold_shift_V": 0.179, "largest_force_left_eV_per_angstrom": 1.217, "dopants": {"Be": {"effective_coordination_number": 2.85, "oxygen_bond_angstrom": 1.529, "share_of_its_oxygens_on_Si": 0.83, "share_of_its_oxygens_on_Hf": 0.5}, "V": {"effective_coordination_number": 3.78, "oxygen_bond_angstrom": 1.717, "share_of_its_oxygens_on_Si": 0.05, "share_of_its_oxygens_on_Hf": 0.82}}, "Si_O_Si_bridges": 43, "oxygens_on_one_Si": 10, "O_O_bonds": 0}, "structure_from_the_learned_potentials": {"cell_angstrom": [10.5, 10.5, 30.0], "elements": "Si O Si O O O O Si Si Si O Si Si O O O O O Si O O O Si Si O O Si O O Si Si O Si O O O O O Si O O Si O O O O O Si Si O O O O Si Si O O O O O O Si Si O O O O Si O Si O O O Hf Hf O Hf Hf O Hf Hf O O O O O O O O O Hf Hf Hf O O O O O O O Hf Hf Hf Hf O O O O Hf O O O Hf O O Hf O O O O O Hf O O O O O Hf O O O O Hf O Hf Hf Hf Hf O O O O O Hf O O O V O O V V O Be O Be O O O O V V O O O O O V O", "tags": "1111100100001101100111010101011000010011100001010010110000011100101110112221112112112111112221111212111212121111121222121121221211121111121112211111111111111111111111111", "positions_angstrom": [[6.418, 6.69, 9.898], [2.03, 6.027, 13.324], [1.976, 5.134, 11.963], [4.79, 10.269, 11.07], [7.25, 0.207, 10.167], [4.228, 0.771, 6.209], [3.615, 0.023, 8.564], [0.098, 5.163, 9.784], [8.544, 1.323, 6.325], [1.654, 8.799, 6.83], [7.317, 7.693, 6.307], [6.32, 3.353, 6.362], [6.517, 5.132, 12.504], [7.039, 3.023, 10.245], [10.498, 6.438, 8.751], [6.249, 5.469, 10.948], [9.078, 4.641, 9.939], [3.289, 8.769, 6.66], [4.272, 9.977, 7.179], [7.237, 7.784, 10.771], [8.856, 0.253, 12.528], [8.691, 4.565, 15.497], [1.027, 1.058, 6.041], [5.712, 3.06, 9.346], [3.034, 5.487, 8.226], [4.604, 2.115, 10.019], [7.544, 6.204, 6.949], [6.679, 9.341, 12.662], [8.376, 9.32, 8.19], [6.342, 0.002, 11.519], [8.354, 3.623, 10.97], [3.107, 3.1, 7.336], [0.102, 6.146, 7.171], [7.594, 2.522, 5.777], [7.888, 10.376, 5.91], [9.412, 2.477, 11.242], [9.104, 5.886, 6.642], [1.35, 9.315, 8.371], [3.777, 1.025, 10.858], [9.853, 0.226, 10.08], [0.635, 5.661, 11.204], [2.081, 4.222, 7.871], [1.308, 1.248, 7.646], [0.946, 4.78, 6.863], [2.177, 1.953, 5.262], [3.488, 1.631, 12.371], [8.712, 1.345, 7.97], [7.396, 7.874, 12.411], [7.343, 9.203, 6.91], [6.665, 4.953, 6.369], [6.344, 1.269, 12.61], [1.139, 9.95, 5.782], [6.608, 6.623, 13.159], [3.971, 5.646, 9.535], [8.544, 0.18, 9.094], [5.803, 9.532, 7.301], [6.145, 2.661, 7.84], [0.892, 7.412, 6.521], [7.179, 6.339, 8.528], [7.94, 4.331, 12.386], [1.148, 3.994, 9.216], [9.946, 0.985, 11.57], [2.012, 0.276, 8.758], [4.918, 3.121, 5.524], [3.223, 5.496, 10.957], [10.025, 1.533, 5.68], [2.246, 0.838, 10.261], [1.306, 5.937, 14.758], [4.995, 4.458, 9.17], [3.613, 2.255, 6.035], [4.858, 7.023, 9.511], [8.859, 7.887, 13.002], [2.042, 9.618, 22.889], [9.048, 7.946, 24.019], [0.309, 5.51, 22.41], [0.296, 6.377, 20.422], [9.098, 2.615, 21.802], [7.88, 0.752, 14.112], [9.058, 4.52, 22.916], [1.553, 5.066, 19.13], [3.781, 0.386, 19.632], [7.299, 6.702, 24.147], [9.279, 10.376, 15.464], [7.364, 1.063, 21.606], [5.546, 1.554, 23.593], [8.231, 7.629, 15.692], [7.808, 5.959, 20.415], [3.924, 8.87, 20.753], [2.06, 6.916, 18.489], [4.107, 8.962, 16.655], [3.789, 0.219, 23.426], [7.29, 0.218, 23.437], [5.546, 7.955, 24.012], [5.33, 3.661, 17.112], [3.788, 3.527, 21.442], [7.275, 8.586, 20.878], [2.708, 3.754, 17.966], [3.801, 9.141, 24.729], [6.616, 2.237, 15.002], [9.049, 1.55, 23.609], [0.247, 0.46, 19.621], [8.601, 9.083, 17.016], [2.03, 8.303, 16.975], [3.809, 5.513, 22.409], [2.032, 1.526, 19.817], [2.048, 1.554, 23.591], [0.307, 9.014, 20.399], [2.037, 7.048, 22.212], [7.345, 3.242, 16.612], [5.72, 9.824, 19.293], [1.665, 9.795, 15.549], [3.713, 0.98, 21.601], [2.07, 2.571, 21.804], [5.559, 4.527, 22.906], [8.709, 9.832, 18.992], [0.288, 0.216, 23.436], [5.539, 7.047, 22.206], [3.798, 6.7, 24.15], [0.926, 1.853, 15.217], [0.294, 9.136, 24.737], [4.604, 0.399, 14.819], [7.298, 0.836, 19.53], [7.288, 9.139, 24.738], [7.23, 1.777, 17.852], [2.058, 4.524, 22.908], [0.299, 6.696, 24.156], [7.343, 3.548, 21.446], [7.314, 5.511, 22.409], [0.437, 3.728, 21.098], [5.741, 4.616, 19.626], [1.886, 3.612, 12.354], [5.548, 9.619, 22.877], [4.896, 2.339, 13.762], [3.047, 5.851, 20.449], [9.257, 6.127, 16.779], [9.121, 7.825, 20.207], [5.558, 2.628, 21.796], [2.045, 7.95, 24.018], [9.118, 2.351, 14.099], [5.435, 1.734, 19.933], [0.311, 1.135, 21.65], [9.052, 7.043, 22.211], [9.042, 9.614, 22.892], [2.12, 7.851, 20.288], [10.332, 6.635, 14.918], [0.868, 4.4, 15.142], [8.407, 7.352, 18.336], [5.649, 8.41, 20.392], [2.398, 9.484, 18.83], [10.473, 8.276, 17.107], [3.864, 2.896, 17.017], [4.999, 10.325, 16.312], [4.163, 1.114, 17.505], [1.888, 2.126, 12.417], [2.239, 6.713, 15.818], [9.141, 7.443, 14.386], [0.039, 5.167, 17.902], [7.514, 5.066, 17.64], [0.811, 1.079, 12.357], [3.627, 2.862, 15.338], [6.724, 5.727, 19.084], [0.486, 0.421, 15.91], [6.727, 10.006, 16.249], [5.603, 7.183, 19.206], [5.412, 4.153, 13.165], [0.423, 0.562, 17.609], [9.171, 1.766, 19.873], [9.991, 3.253, 15.264], [9.41, 2.583, 16.691]]}, "structure_after_r2SCAN": {"cell_angstrom": [10.5, 10.5, 30.0], "elements": "Si O Si O O O O Si Si Si O Si Si O O O O O Si O O O Si Si O O Si O O Si Si O Si O O O O O Si O O Si O O O O O Si Si O O O O Si Si O O O O O O Si Si O O O O Si O Si O O O Hf Hf O Hf Hf O Hf Hf O O O O O O O O O Hf Hf Hf O O O O O O O Hf Hf Hf Hf O O O O Hf O O O Hf O O Hf O O O O O Hf O O O O O Hf O O O O Hf O Hf Hf Hf Hf O O O O O Hf O O O V O O V V O Be O Be O O O O V V O O O O O V O", "tags": "1111100100001101100111010101011000010011100001010010110000011100101110112221112112112111112221111212111212121111121222121121221211121111121112211111111111111111111111111", "positions_angstrom": [[6.427, 6.74, 9.881], [2.289, 6.133, 13.191], [2.068, 5.15, 11.925], [4.808, 10.318, 11.071], [7.258, 0.243, 10.15], [4.228, 0.771, 6.209], [3.615, 0.023, 8.564], [0.131, 5.184, 9.796], [8.544, 1.323, 6.325], [1.654, 8.799, 6.83], [7.317, 7.693, 6.307], [6.32, 3.353, 6.362], [6.578, 5.216, 12.492], [7.068, 3.066, 10.242], [10.498, 6.438, 8.751], [6.298, 5.532, 10.944], [9.114, 4.677, 9.983], [3.289, 8.769, 6.66], [4.272, 9.977, 7.179], [7.25, 7.848, 10.729], [8.915, 0.327, 12.564], [8.982, 4.793, 15.258], [1.027, 1.058, 6.041], [5.747, 3.096, 9.333], [3.034, 5.487, 8.226], [4.621, 2.175, 10.024], [7.544, 6.204, 6.949], [6.736, 9.394, 12.634], [8.376, 9.32, 8.19], [6.364, 0.052, 11.507], [8.377, 3.646, 10.982], [3.107, 3.1, 7.336], [0.102, 6.146, 7.171], [7.594, 2.522, 5.777], [7.888, 10.376, 5.91], [9.43, 2.503, 11.278], [9.104, 5.886, 6.642], [1.35, 9.315, 8.371], [3.787, 1.062, 10.836], [9.856, 0.234, 10.08], [0.718, 5.693, 11.194], [2.081, 4.222, 7.871], [1.308, 1.248, 7.646], [0.946, 4.78, 6.863], [2.177, 1.953, 5.262], [3.5, 1.687, 12.341], [8.712, 1.345, 7.97], [7.476, 7.945, 12.356], [7.343, 9.203, 6.91], [6.665, 4.953, 6.369], [6.41, 1.339, 12.555], [1.139, 9.95, 5.782], [6.722, 6.7, 13.144], [4.015, 5.654, 9.486], [8.544, 0.18, 9.094], [5.803, 9.532, 7.301], [6.145, 2.661, 7.84], [0.892, 7.412, 6.521], [7.179, 6.339, 8.528], [7.963, 4.353, 12.398], [1.154, 3.999, 9.221], [9.978, 1.004, 11.552], [2.012, 0.276, 8.758], [4.918, 3.121, 5.524], [3.306, 5.387, 10.9], [10.025, 1.533, 5.68], [2.258, 0.876, 10.242], [1.622, 6.195, 14.643], [5.084, 4.517, 9.105], [3.613, 2.255, 6.035], [4.862, 7.055, 9.502], [8.968, 7.971, 12.861], [2.504, 9.793, 22.664], [9.51, 8.121, 23.795], [0.771, 5.685, 22.186], [0.754, 6.568, 20.224], [9.563, 2.785, 21.574], [7.935, 0.85, 14.13], [9.519, 4.695, 22.692], [1.996, 5.336, 18.925], [4.254, 0.58, 19.436], [7.76, 6.876, 23.922], [9.611, 10.459, 15.284], [7.82, 1.238, 21.378], [6.008, 1.729, 23.369], [8.58, 7.793, 15.574], [8.27, 6.109, 20.195], [4.381, 9.067, 20.503], [2.544, 7.202, 18.306], [4.483, 9.164, 16.656], [4.251, 0.394, 23.202], [7.752, 0.393, 23.213], [6.007, 8.13, 23.788], [5.704, 3.91, 16.839], [4.251, 3.708, 21.242], [7.723, 8.742, 20.705], [3.138, 3.952, 17.847], [4.262, 9.316, 24.505], [6.552, 2.261, 14.947], [9.51, 1.725, 23.385], [0.767, 0.637, 19.398], [8.97, 9.26, 16.868], [2.415, 8.58, 16.802], [4.271, 5.688, 22.185], [2.507, 1.757, 19.631], [2.509, 1.729, 23.367], [0.734, 9.204, 20.22], [2.499, 7.222, 21.988], [7.683, 3.372, 16.232], [6.204, 10.035, 19.098], [2.056, 10.063, 15.339], [4.211, 1.169, 21.382], [2.532, 2.763, 21.587], [6.021, 4.702, 22.682], [9.103, 9.995, 18.831], [0.75, 0.391, 23.212], [6.001, 7.222, 21.982], [4.26, 6.874, 23.925], [1.05, 2.051, 14.914], [0.756, 9.311, 24.513], [4.751, 0.416, 14.69], [7.786, 1.096, 19.267], [7.75, 9.314, 24.513], [7.806, 1.907, 17.496], [2.52, 4.699, 22.683], [0.761, 6.87, 23.932], [7.816, 3.728, 21.223], [7.775, 5.686, 22.184], [0.883, 3.908, 20.895], [6.158, 4.794, 19.476], [1.895, 3.661, 12.422], [6.009, 9.794, 22.653], [4.948, 2.436, 13.652], [3.5, 6.061, 20.226], [9.578, 6.253, 16.592], [9.568, 8.008, 20.005], [6.027, 2.807, 21.57], [2.506, 8.125, 23.793], [8.999, 2.466, 14.551], [5.918, 1.961, 19.676], [0.773, 1.305, 21.423], [9.513, 7.218, 21.987], [9.504, 9.789, 22.667], [2.576, 8.087, 20.112], [10.656, 6.887, 14.747], [1.192, 4.67, 15.154], [8.863, 7.502, 18.146], [6.128, 8.599, 20.159], [2.712, 9.805, 18.692], [10.899, 8.692, 16.962], [4.25, 3.096, 16.874], [5.31, 10.515, 16.161], [4.561, 1.322, 17.357], [1.918, 2.169, 12.427], [2.582, 7.016, 15.628], [9.399, 7.615, 14.227], [0.531, 5.584, 17.688], [7.935, 5.14, 17.471], [0.858, 1.104, 12.305], [3.767, 2.978, 15.267], [7.161, 5.863, 18.886], [0.772, 0.56, 15.698], [7.034, 10.156, 15.966], [6.106, 7.376, 18.977], [5.45, 4.27, 13.156], [0.772, 0.881, 17.362], [9.654, 1.947, 19.646], [10.388, 3.477, 15.237], [10.043, 3.155, 16.756]]}, "run_times": ["melt and quench of 2 cells with the learned potential PET-MAD, 64 runs (169 atoms): 3,076 to 5,686 s each on 4 vCPUs (AMD EPYC, Intel Xeon).", "r²SCAN relaxation, 127 runs (169 atoms): 107 to 1,197 s each on 16 vCPUs (AMD EPYC, Intel Xeon).", "HSE06 single point, 4 runs (169 atoms): 589 to 665 s each on 16 vCPUs (AMD EPYC)."]}